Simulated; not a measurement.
{"formula": "BaCo(PO4)2", "space_group": "C2/m", "property": "orbital make-up of the electronic states", "method": {"name": "r²SCAN+U (U = 2.3 eV on Co), with Löwdin's projections of the states", "program": "our DFT code", "known_error": "In our tests on eleven compounds of Cr to Ni, VASP's U, which acts on other orbitals than our DFT code's, gave the d states 1 to 9 points more of the valence edge, in one made the lowest empty state another band's, and moved the d states' centre up by up to 0.4 eV and the anion's p down by up to 0.6 in the five where those were compared, while another choice of orbitals often changes a share by 10 to 60% of itself."}, "notes": ["Our DFT code projects the states on free atoms' orbitals, made orthogonal by Löwdin's method, and our own script averages over energy, so counts and shares are approximate.", "A shell's centre is the mean energy of the middle 80% of its filled states, over all its element's atoms, and its marks are the means around their 10% and 90% points. Its count includes its share of the bonds, so a formally empty shell has one too.", "What a shell has below the lowest energy that is counted, as in the 2s bands of N, O and F, is left out, so its count can be short.", "Energies are from the valence-band top, and states are counted down to −12 eV, or −17 for Ba 5p. A shell may have gaps between its marks, so its centre is a mean and needn't be a level. Weight in a distant band can pull a mark far out, and the centre too.", "The U lowers the filled states of the shell that it acts on and raises the empty ones, so these figures depend on its size.", "The shares of the highest filled and the lowest empty state are means over any states that are degenerate with them. Those within 0.3 eV can differ, since a flatter band nearby can outweigh that state.", "The rest of the states lies in shells that aren't named, such as most elements' outer s, or in no orbital, as between the atoms. Most metals' empty p shells aren't projected on, so their neighbours' counts and shares take in part of that weight.", "The empty d shell of Ba is projected on for the shares, and not for the counts.", "The d shell of Ba is wide enough to take in part of the neighbours' states, so its weight in the filled states can be too high.", "These states are calculated without spin–orbit coupling, which would split Ba 5p.", "The remaining notes are on the crystal's structure and ground state.", "In our tests on oxides, the gap in r²SCAN with a U missed measured ones by 0.5 eV on average, and was about as often too wide as too narrow.", "r²SCAN+U can choose the wrong magnetic order, or give one to a crystal that really has none."], "caution": "The crystal's structure or ground state is in some doubt; see the notes after the results.", "structure": {"cell": {"a": 7.797, "b": 5.1, "c": 7.704, "beta": 95.92}, "sites": [["Ba", "2a", 0, 0, 0], ["Co", "2c", 0, 0, 0.5], ["P", "4i", 0.3744, 0, 0.6925], ["O", "4i", 0.2332, 0, 0.5372], ["O", "4i", 0.3188, 0, 0.8754], ["O", "8j", 0.0123, 0.2519, 0.3223]], "relaxed_in": "r²SCAN+U (U = 2.3 eV on Co)", "starting_structure": "a guess, made by putting other elements into a structure that a learned potential had relaxed, and scaling its cell"}, "values": {"filled_shells": {"Ba 5p": {"electrons_per_atom": 6.0, "centre_eV": -10.11, "lower_mark_eV": -10.2, "upper_mark_eV": -8.8}, "Co 3d": {"electrons_per_atom": 6.9, "centre_eV": -3.61, "lower_mark_eV": -6.3, "upper_mark_eV": -1.0}, "P 3p": {"electrons_per_atom": 1.0, "centre_eV": -5.02, "lower_mark_eV": -6.8, "upper_mark_eV": -2.3}, "O 2p": {"electrons_per_atom": 5.0, "centre_eV": -2.89, "lower_mark_eV": -6.8, "upper_mark_eV": -0.6}}, "shares_within_0.3_eV_of_the_valence_band_top_percent": {"O 2p": 91, "Co 3d": 7, "Ba 5d": 1, "the rest": 1}, "shares_within_0.3_eV_of_the_conduction_band_bottom_percent": {"Co 3d": 63, "O 2p": 35, "P 3p": 1, "the rest": 1}, "shares_of_the_highest_filled_state_percent": {"O 2p": 98, "Co 3d": 1, "the rest": 1}, "shares_of_the_lowest_empty_state_percent": {"Co 3d": 69, "O 2p": 29, "P 3p": 1, "the rest": 2}}, "ground_state": {"method": "r²SCAN+U", "program": "our DFT code", "energy_above_hull_meV_per_atom": 79, "magnetic_order": "antiferromagnetic"}, "notes_on_the_results": {"notes": ["The highest energy at which Ba 5p holds most of the states is −10.01 eV, and the next band begins 0.90 eV above that.", "The remaining notes are on the crystal's structure and ground state.", "The electrons with a U may settle in several states, and this is the lowest that a search found in this cell."]}, "run_times": {"this_property": ["Our DFT code, r²SCAN+U single point with density of states, 2 runs (24 atoms, 144 k-points, 1,152-point k-mesh for the density of states, spin-polarised): 2.9 to 6.4 min each on 16 vCPUs (AMD EPYC).", "Of these, the runs added for the analysis of the shells (methods run: r²SCAN+U) used 46 vCPU-minutes.", "Of these, the runs added for the analysis of the band edges (methods run: r²SCAN+U) used 1.7 vCPU-hours.", "A calculation may also rest on runs that weren't added for it."]}}